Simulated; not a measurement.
{"material": "amorphous SiO₂/largely crystalline HfO₂ with an oxide layer of 50% Al and 50% Dy", "family": "dipole layers between amorphous silica and largely crystalline hafnia", "design": {"dopant": "Al", "codopant": "Dy", "share": 50}, "added_cations_1e14_per_cm2": {"Al": 3.63, "Dy": 3.63}, "method": "Learned potentials made this structure. NEP89 quenched the two films, and PET-MAD relaxed them, and then, with every mass set to 25 u, melted the middle of the stack at 5000 K, held it at 3200 K for 4.5 ps, cooled it to 1400 K in 9 ps and then to 100 K, and relaxed it. r²SCAN in our DFT code at 500 eV (PAW, Γ point, dipole correction) then relaxed it for up to 12 steps, towards 0.12 eV/Å. Atoms tagged 0 stayed where the potentials put them, and those tagged 2 moved as one body. The undoped stacks' and crystalline oxides' values were calculated beforehand in our DFT code, with the same PAW files. A threshold shift is the vacuum step of a blank, which is the same stack with a layer of HfO₂, less this stack's. The learned potential is poor for open 4f shells, so it melted Y in place of Dy, and only the DFT relaxation tells the two apart. There Dy is trivalent, with its 4f electrons held in the core, so their levels are left out of the gap.", "check_against_measurements": "This method missed its check: for six elements, differences between mean shifts were 0.32 V off, where 0.25 was allowed and predicting no change gives 0.44. That supports a large change's direction, and not its size. The other quantities are unchecked. Measured with Al alone, in other stacks: +40 mV for each 10¹⁴/cm² (Suarez-Segovia et al., IEEE Electron Device Letters), and +0.12 V for 0.56 nm of its oxide (Zheng et al., IEEE Transactions on Electron Devices, 2022). Measured with Dy alone, in other stacks: about −0.25 V from a 1 nm cap, of which an unknown share reached the interface (Van Elshocht et al., Journal of Vacuum Science and Technology B 27, 209, 2009).", "limits": "There is no silicon channel, gate metal or fixed charge, and the layer was put at the interface by hand. The potentials have no explicit long-range electrostatics. PET-MAD's energies favour large dipoles more than r²SCAN's do, so it probably exaggerates differences between layers. The slab's free faces can set its gap. The melt's height is fixed by an assumed volume for each oxide, which the added thickness mostly repeats.", "note": "This is one small glass. Its step scatters from glass to glass by 0.6 to 1.2 V, depending on the layer, so only the mean of many is a prediction. A state's shares are as our DFT code divides it among the atoms, and another division would give other shares.", "caution": "Some of these results are doubtful; see the notes after them.", "zero_of_the_shifts": "The blank only adds HfO₂ to HfO₂, which should shift nothing, yet its vacuum step lies 0.26 ± 0.05 V from that of the stack with no layer, for an unknown cause. So the zero of these shifts is unsure by about that much, and those from the blank were mostly more negative than the measured ones. This layer's mean shift is negative from the blank and positive from the stack with no layer, so the calculation doesn't show which way it moves a threshold.", "threshold_shift_of_all_cells_V": {"mean": -0.203, "standard_error": 0.077, "cells": 127, "mean_from_the_stack_with_no_layer": 0.067}, "r2SCAN": {"vacuum_step_hafnia_less_silica_eV": -0.197, "slab_gap_eV": 4.024, "highest_filled_state_shares": {"Si": 0.0, "O": 0.95, "Hf": 0.05, "Al": 0.0, "Dy": 0.0}, "lowest_empty_state_shares": {"Si": 0.33, "O": 0.63, "Hf": 0.01, "Al": 0.0, "Dy": 0.03}, "threshold_shift_V": -1.331, "largest_force_left_eV_per_angstrom": 0.609, "dopants": {"Al": {"effective_coordination_number": 4.19, "oxygen_bond_angstrom": 1.788, "share_of_its_oxygens_on_Si": 0.4, "share_of_its_oxygens_on_Hf": 0.6}, "Dy": {"effective_coordination_number": 5.03, "oxygen_bond_angstrom": 2.243, "share_of_its_oxygens_on_Si": 0.71, "share_of_its_oxygens_on_Hf": 0.29}}, "Si_O_Si_bridges": 41, "oxygens_on_one_Si": 14, "O_O_bonds": 0}, "structure_from_the_learned_potentials": {"cell_angstrom": [10.5, 10.5, 29.0], "elements": "Si O O O O O O O O O Si O Si O O Si Si Si O O O O Si O O O O O Si O O Si O O O Si Si O O O O O O O O Si O Si O O Si Si Si O Si Si Si Si O O Si O O Si O O O Si O O Si O O O Hf Hf Hf O O Hf Hf O O O O Hf O O O Hf O O Hf O O O Hf O O Hf Hf Hf O Hf O O O O Hf O Hf O O O Hf Hf O O O O Hf O Hf O Hf O O O O Hf O O O O O O O Hf O O O O Hf Hf Al O Dy O O O O Dy Al Al O O O Dy O O Dy O O Al", "tags": "10111111100010110000100100100100111111000100100010111111100011001100011121121111111122221112121212122121122122222111212221212212122211211121122211111111111111111111", "positions_angstrom": [[8.283, 4.45, 13.315], [1.604, 3.578, 8.759], [8.967, 1.801, 9.704], [0.362, 2.922, 11.117], [1.304, 6.734, 13.884], [8.11, 9.898, 10.182], [6.396, 1.127, 11.465], [4.652, 3.084, 10.493], [5.305, 8.948, 10.722], [5.848, 6.997, 9.122], [1.526, 3.075, 7.226], [8.261, 9.441, 5.494], [9.319, 2.269, 11.236], [1.726, 1.472, 7.16], [9.903, 7.176, 12.042], [9.976, 6.821, 10.465], [8.939, 3.014, 6.141], [4.393, 4.19, 7.168], [9.164, 0.213, 7.618], [5.529, 4.785, 6.109], [3.748, 0.851, 11.644], [5.599, 0.946, 6.323], [9.341, 0.075, 6.0], [8.967, 0.934, 12.11], [7.541, 5.536, 7.679], [2.897, 3.779, 6.562], [4.965, 2.603, 13.151], [0.413, 10.182, 5.738], [8.28, 0.438, 8.938], [0.516, 7.78, 9.703], [4.138, 5.215, 8.4], [7.196, 8.347, 6.127], [0.029, 5.301, 10.225], [7.425, 9.332, 12.681], [1.866, 9.835, 10.657], [2.543, 10.32, 12.096], [1.777, 8.79, 9.436], [7.103, 5.5, 12.991], [1.435, 9.415, 7.978], [3.192, 10.084, 6.09], [8.231, 4.339, 5.437], [1.465, 0.72, 12.938], [5.116, 2.912, 7.863], [6.744, 0.899, 8.653], [9.798, 5.077, 13.531], [7.1, 5.345, 6.119], [7.702, 2.66, 7.164], [7.386, 6.855, 8.623], [3.216, 7.997, 9.276], [7.171, 6.848, 5.439], [1.053, 4.057, 10.163], [4.135, 4.612, 10.06], [4.957, 1.919, 11.637], [8.471, 3.416, 12.06], [4.728, 8.622, 9.3], [10.212, 6.704, 13.602], [7.638, 0.069, 11.64], [1.708, 10.411, 6.722], [7.702, 8.119, 7.656], [9.097, 1.572, 5.349], [7.223, 2.794, 15.975], [5.57, 2.626, 15.745], [4.488, 10.1, 8.319], [6.295, 1.896, 7.461], [8.416, 6.843, 9.906], [3.014, 9.071, 12.986], [5.653, 8.899, 6.144], [4.717, 10.113, 6.71], [10.487, 3.394, 6.651], [2.516, 4.578, 10.752], [6.594, 9.245, 14.161], [4.892, 5.612, 10.996], [4.776, 5.964, 23.651], [1.247, 6.001, 20.01], [5.027, 6.243, 17.992], [6.215, 9.468, 22.124], [0.058, 2.532, 18.365], [4.383, 4.217, 18.082], [6.542, 9.443, 20.027], [7.92, 0.698, 19.515], [2.501, 7.798, 19.497], [3.984, 0.691, 17.987], [6.484, 2.529, 19.921], [6.515, 5.803, 19.59], [2.334, 5.966, 23.6], [0.964, 2.467, 22.119], [10.027, 9.466, 23.651], [5.1, 0.717, 21.833], [3.704, 6.116, 19.582], [5.206, 2.355, 18.288], [5.76, 0.081, 14.26], [10.349, 7.717, 21.836], [5.166, 9.524, 18.459], [5.101, 7.715, 21.838], [3.756, 9.47, 19.89], [10.35, 4.217, 21.835], [1.682, 1.665, 14.668], [2.334, 2.467, 23.592], [0.959, 7.807, 18.109], [8.88, 4.215, 23.228], [6.218, 2.466, 22.129], [7.927, 4.146, 19.446], [10.027, 5.966, 23.651], [7.837, 7.65, 19.403], [1.078, 0.602, 18.212], [5.1, 4.215, 21.837], [2.376, 0.714, 21.637], [9.397, 4.231, 17.99], [0.966, 5.967, 22.125], [2.334, 9.47, 23.598], [3.628, 4.214, 23.225], [7.585, 2.469, 23.607], [7.628, 4.212, 21.644], [7.461, 9.025, 15.482], [2.775, 4.257, 19.513], [10.465, 5.94, 18.418], [7.628, 0.722, 21.644], [1.289, 2.498, 19.986], [7.627, 7.716, 21.643], [4.775, 9.465, 23.648], [3.628, 0.714, 23.222], [9.04, 9.388, 19.294], [6.214, 5.965, 22.127], [7.066, 3.388, 17.503], [3.629, 7.715, 23.226], [7.585, 9.47, 23.598], [6.356, 7.866, 18.028], [2.378, 4.218, 21.638], [1.202, 9.445, 20.012], [8.88, 7.716, 23.227], [10.028, 2.465, 23.648], [10.349, 0.716, 21.833], [9.901, 9.566, 16.619], [8.901, 7.166, 17.589], [4.776, 2.464, 23.651], [3.765, 2.444, 19.76], [1.382, 4.288, 18.057], [2.582, 0.709, 19.546], [7.585, 5.967, 23.6], [9.088, 2.509, 19.904], [9.048, 5.971, 19.847], [2.378, 7.716, 21.642], [0.965, 9.466, 22.123], [8.881, 0.716, 23.227], [9.358, 0.717, 16.297], [2.31, 3.448, 14.357], [2.066, 4.924, 12.988], [5.62, 7.97, 13.838], [9.072, 1.181, 17.94], [7.987, 1.472, 15.561], [3.343, 0.927, 15.228], [5.358, 4.721, 14.42], [0.154, 9.486, 18.389], [8.851, 8.212, 16.142], [3.862, 5.892, 13.445], [4.895, 6.064, 16.003], [0.203, 1.824, 16.001], [3.522, 7.692, 14.524], [9.39, 7.398, 14.725], [7.654, 3.898, 14.783], [6.076, 7.172, 11.772], [3.816, 7.976, 17.797], [6.469, 0.621, 18.101], [4.85, 1.462, 14.582]]}, "structure_after_r2SCAN": {"cell_angstrom": [10.5, 10.5, 29.0], "elements": "Si O O O O O O O O O Si O Si O O Si Si Si O O O O Si O O O O O Si O O Si O O O Si Si O O O O O O O O Si O Si O O Si Si Si O Si Si Si Si O O Si O O Si O O O Si O O Si O O O Hf Hf Hf O O Hf Hf O O O O Hf O O O Hf O O Hf O O O Hf O O Hf Hf Hf O Hf O O O O Hf O Hf O O O Hf Hf O O O O Hf O Hf O Hf O O O O Hf O O O O O O O Hf O O O O Hf Hf Al O Dy O O O O Dy Al Al O O O Dy O O Dy O O Al", "tags": "10111111100010110000100100100100111111000100100010111111100011001100011121121111111122221112121212122121122122222111212221212212122211211121122211111111111111111111", "positions_angstrom": [[8.124, 4.67, 12.942], [1.604, 3.578, 8.759], [8.971, 1.828, 9.627], [0.36, 2.903, 11.098], [1.19, 6.814, 13.979], [8.17, 9.928, 10.203], [6.515, 1.271, 11.321], [4.798, 3.299, 10.514], [5.354, 9.053, 10.645], [5.848, 6.997, 9.122], [1.526, 3.075, 7.226], [8.261, 9.441, 5.494], [9.299, 2.362, 11.132], [1.726, 1.472, 7.16], [10.224, 7.252, 11.836], [10.06, 6.806, 10.305], [8.939, 3.014, 6.141], [4.393, 4.19, 7.168], [9.164, 0.213, 7.618], [5.529, 4.785, 6.109], [3.893, 0.944, 11.415], [5.599, 0.946, 6.323], [9.341, 0.075, 6.0], [9.028, 1.065, 12.074], [7.541, 5.536, 7.679], [2.897, 3.779, 6.562], [5.179, 2.568, 13.085], [0.413, 10.182, 5.738], [8.28, 0.438, 8.938], [0.669, 7.669, 9.53], [4.138, 5.215, 8.4], [7.196, 8.347, 6.127], [0.006, 5.253, 10.126], [7.372, 9.628, 12.732], [2.003, 9.731, 10.674], [2.75, 10.404, 12.018], [1.869, 8.76, 9.39], [6.902, 5.628, 12.533], [1.435, 9.415, 7.978], [3.192, 10.084, 6.09], [8.231, 4.339, 5.437], [1.723, 0.953, 12.756], [5.116, 2.912, 7.863], [6.744, 0.899, 8.653], [9.582, 5.278, 13.31], [7.1, 5.345, 6.119], [7.702, 2.66, 7.164], [7.386, 6.855, 8.623], [3.29, 7.964, 9.201], [7.171, 6.848, 5.439], [1.042, 4.033, 10.161], [4.083, 4.721, 10.044], [5.079, 2.023, 11.537], [8.394, 3.559, 11.774], [4.795, 8.592, 9.258], [10.183, 6.809, 13.44], [7.71, 0.211, 11.595], [1.708, 10.411, 6.722], [7.702, 8.119, 7.656], [9.097, 1.572, 5.349], [7.487, 3.085, 15.61], [5.828, 2.777, 15.641], [4.488, 10.1, 8.319], [6.295, 1.896, 7.461], [8.519, 6.874, 9.794], [3.328, 9.268, 13.001], [5.653, 8.899, 6.144], [4.717, 10.113, 6.71], [10.487, 3.394, 6.651], [2.49, 4.547, 10.693], [6.861, 9.525, 14.311], [4.468, 5.889, 11.036], [5.345, 6.271, 23.144], [1.787, 6.314, 19.48], [5.565, 6.488, 17.65], [6.784, 9.774, 21.618], [0.57, 2.852, 17.815], [4.929, 4.495, 17.786], [7.121, 9.74, 19.526], [8.483, 1.012, 19.02], [3.018, 8.128, 18.998], [4.5, 0.968, 17.513], [7.06, 2.824, 19.475], [7.074, 6.099, 19.175], [2.903, 6.273, 23.093], [1.533, 2.773, 21.612], [10.595, 9.772, 23.144], [5.669, 1.024, 21.326], [4.224, 6.464, 19.122], [5.71, 2.631, 17.927], [5.648, 0.05, 14.652], [10.918, 8.023, 21.33], [5.736, 9.834, 17.985], [5.67, 8.022, 21.331], [4.307, 9.749, 19.389], [10.919, 4.524, 21.328], [1.936, 2.398, 14.066], [2.903, 2.773, 23.086], [1.525, 8.139, 17.556], [9.449, 4.521, 22.721], [6.786, 2.772, 21.622], [8.486, 4.453, 18.977], [10.595, 6.272, 23.144], [8.4, 7.962, 18.927], [1.581, 0.933, 17.68], [5.669, 4.521, 21.33], [2.945, 1.02, 21.13], [9.914, 4.562, 17.48], [1.534, 6.274, 21.618], [2.903, 9.776, 23.091], [4.197, 4.52, 22.718], [8.154, 2.775, 23.1], [8.197, 4.518, 21.137], [7.948, 9.658, 15.46], [3.27, 4.536, 19.033], [11.004, 6.248, 17.89], [8.197, 1.028, 21.137], [1.824, 2.823, 19.447], [8.196, 8.022, 21.136], [5.344, 9.772, 23.142], [4.197, 1.021, 22.716], [9.602, 9.706, 18.752], [6.783, 6.271, 21.62], [7.529, 3.732, 17.105], [4.198, 8.021, 22.719], [8.154, 9.776, 23.091], [6.872, 8.118, 17.581], [2.947, 4.524, 21.132], [1.742, 9.763, 19.48], [9.448, 8.022, 22.72], [10.597, 2.771, 23.141], [10.918, 1.022, 21.326], [10.469, 9.926, 16.053], [9.463, 7.509, 17.122], [5.344, 2.77, 23.144], [4.268, 2.701, 19.348], [1.93, 4.593, 17.517], [3.089, 1.005, 19.031], [8.154, 6.274, 23.093], [9.655, 2.815, 19.383], [9.613, 6.288, 19.343], [2.946, 8.022, 21.136], [1.534, 9.773, 21.616], [9.449, 1.022, 22.72], [9.76, 1.06, 15.744], [2.837, 4.161, 13.627], [2.509, 5.934, 12.503], [6.072, 8.134, 14.211], [9.558, 1.507, 17.399], [8.349, 1.873, 15.075], [3.334, 1.621, 15.036], [5.161, 4.806, 14.143], [0.696, 9.818, 17.823], [9.318, 8.608, 15.752], [4.213, 6.652, 13.4], [5.03, 6.159, 15.775], [0.534, 2.31, 15.453], [4.016, 8.19, 14.911], [9.198, 7.747, 14.249], [7.482, 4.193, 14.394], [5.753, 7.456, 12.073], [4.346, 8.328, 17.232], [6.991, 0.944, 17.665], [4.99, 1.613, 14.603]]}, "notes_on_the_results": {"known_limit": "Where our DFT code holds a lanthanide's 4f shell in the core, it uses pslibrary's PAW files with an added f projector. That projector was set by agreement with VASP, so a repeat in VASP isn't wholly independent. "}, "run_times": ["melt and quench of 2 cells with the learned potential PET-MAD, 64 runs (164 atoms): 2,225 to 6,183 s each on 4 vCPUs (AMD EPYC, Intel Xeon).", "r²SCAN relaxation in our DFT code, 128 runs (164 atoms): 113 to 864 s each on 16 vCPUs (AMD EPYC, Intel Xeon).", "HSE06 single point in our DFT code, 4 runs (164 atoms): 510 to 821 s each on 16 vCPUs (AMD EPYC, Intel Xeon)."]}